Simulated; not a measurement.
{"formula": "Pd6Pt2Ge", "space_group": "P-1", "property": "relaxed structure and formation energy", "method": {"name": "r²SCAN", "program": "dft", "known_error": "On alloys and other crystals with few anions or none in our tests, it missed measured formation enthalpies by 0.05 eV per atom and volumes by 1.5% on average. Its competing phases and elements may have used any of our builds. Put on one zero, their energies agreed within 0.13 meV per atom in nine of ten, but about one magnetic run in fifty ended in another state."}, "notes": ["A learned potential took the relaxation's first steps, and DFT finished it. No distortion of lower symmetry was looked for, except any that an order of spins or orbitals brings, so the crystal may be unstable against one.", "The values with spin–orbit coupling rest on a further run, with no atom moved. All the others leave it out.", "The hull is built from a list of measured and predicted phases of these elements, in the same method. Most of those were relaxed by a learned potential and then loosely by DFT, which in a few left the potential's cell as it was.", "In our tests the cohesive energies of 22 transition metals missed by 0.4 eV per atom on average, and a compound carries its elements' errors in proportion.", "The states at the Fermi level are averaged over about 0.1 eV.", "A label such as Pd1 counts that element's sites, in the structure's order.", "The formation energy is relative to fcc Pd (ferromagnetic in r²SCAN, unlike the real metal; the moments lower that metal by about 10 meV per Pd atom), fcc Pt and diamond Ge.", "Our list of phases has no other structure of this formula, so none was compared."], "structure": {"cell": {"a": 4.732, "b": 4.81, "c": 6.348, "alpha": 81.19, "beta": 73.09, "gamma": 77.77}, "sites": [["Pd", "2i", 0.1083, 0.2208, 0.5534], ["Pd", "2i", 0.329, 0.6679, 0.6704], ["Pd", "2i", 0.4589, 0.896, 0.2166], ["Pt", "2i", 0.2182, 0.4635, 0.1105], ["Ge", "1a", 0, 0, 0]], "relaxed_in": "r²SCAN", "before_relaxation": {"source": "a calculated one from the Alexandria database", "space_group": "P-1", "cell": {"a": 4.802, "b": 4.847, "c": 6.323, "alpha": 81.74, "beta": 73.69, "gamma": 79.27}, "sites": [["Pd", "2i", 0.108, 0.2212, 0.5565], ["Pd", "2i", 0.329, 0.6683, 0.6704], ["Pd", "2i", 0.4546, 0.8938, 0.2187], ["Pt", "2i", 0.2204, 0.4552, 0.1101], ["Ge", "1a", 0, 0, 0]]}}, "values": {"formation_energy_eV_per_atom": -0.149, "energy_above_hull_meV_per_atom": 69, "cohesive_energy_eV_per_atom": 4.58, "band_gap_eV": 0.0, "states_at_fermi_level_per_eV_per_atom": 1.14, "unenhanced_sommerfeld_coefficient_mJ_per_K2_per_mol_of_atoms": 2.68, "density_g_per_cm3": 13.6, "volume_Å3_per_atom": 14.94, "magnetic_order": "none", "formation_energy_with_spin_orbit_eV_per_atom": -0.147, "band_gap_with_spin_orbit_eV": 0.0, "states_at_fermi_level_with_spin_orbit_per_eV_per_atom": 1.09, "dimensions_of_bonding": 3, "is_polar": false, "nearest_neighbours_Å": {"Pd–Ge": 2.64, "Pt–Ge": 2.64, "Pd–Pt": 2.71}, "neighbours": {"Pd1": "2 Pt at 2.71 and 2.82 Å, 9 Pd at 2.72 to 2.86 Å and 1 Ge at 2.81 Å [cuboctahedron]", "Pd2": "3 Pt (1 at 2.71, 1 at 2.75 and 1 at 2.80 Å), 8 Pd at 2.72 to 2.86 Å and 1 Ge at 2.73 Å [cuboctahedron]", "Pd3": "2 Ge at 2.64 and 2.81 Å, 7 Pd at 2.72 to 2.86 Å and 3 Pt (2 at 2.79 and 1 at 2.82 Å) [cuboctahedron]", "Pt": "2 Ge at 2.64 and 2.90 Å, 2 Pt at 2.70 and 2.75 Å and 8 Pd at 2.71 to 2.82 Å [cuboctahedron]", "Ge": "4 Pt (2 at 2.64 and 2 at 2.90 Å) and 8 Pd (2 at 2.64, 2 at 2.73 and 4 at 2.81 Å) [cuboctahedron]"}, "lowest_mixture_of_other_formulas": [{"formula": "PdPt", "space_group": "R-3m", "share_of_atoms": 0.444, "formation_energy_eV_per_atom": -0.04, "structure_is_from": "the Materials Project"}, {"formula": "Pd5Ge", "space_group": "C2/m", "share_of_atoms": 0.333, "formation_energy_eV_per_atom": -0.31, "structure_is_from": "the Materials Project"}, {"formula": "Pd3Ge", "space_group": "Pnma", "share_of_atoms": 0.222, "formation_energy_eV_per_atom": -0.439, "structure_is_by_analogy": true}], "energy_above_that_mixture_meV_per_atom": 69}, "notes_on_the_results": {"notes": ["No lower state came from starting with parallel or opposed spins."]}, "run_times": {"relaxation_and_ground_state": ["The learned potential PET-MAD, first guess at the structure, which DFT may not use (9 atoms): 13 s on 4 vCPUs (Intel Xeon).", "r²SCAN single point (9 atoms, 75 k-points, spin-polarised): 21 s on 4 vCPUs (AMD EPYC).", "r²SCAN single point, 21 runs: from 6 s (9 atoms, 270 k-points, light settings) to 28 s (18 atoms, 135 k-points, spin-polarised, light settings) on 16 vCPUs, summing to 5.3 min.", "r²SCAN relaxation (9 atoms, 300 k-points, 6 steps): 19 s on 16 vCPUs (AMD EPYC).", "r²SCAN single point with band energies (9 atoms, 360 k-points, bands at 874 k-points): 39 s on 16 vCPUs (Intel Xeon).", "r²SCAN single point with density of states (9 atoms, 144 k-points, 1,152-point k-mesh for the density of states): 20 s on 16 vCPUs (AMD EPYC).", "r²SCAN+SOC single point with density of states (9 atoms, 144 k-points, 1,152-point k-mesh for the density of states): 70 s on 16 vCPUs (AMD EPYC).", "Together these used 2.1 vCPU-hours."]}}